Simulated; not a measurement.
{"formula": "FeCuSb", "space_group": "P4/nmm", "property": "surface energy and work function", "of": {"face": "(1 0 0)", "termination": "half a plane of FeCuSb, with FeCuSb at 1.94 Å beneath it as cut"}, "method": {"name": "r²SCAN on a slab", "program": "dft", "known_error": "In our r²SCAN tests on four faces of Fe and Ni, work functions were 0.25 to 1.0 eV too low, and Fe's mean surface energy matched measurement; other magnets' are untested."}, "notes": ["The slab was started in the crystal's magnetic order, and no other was tried at the face.", "The surface stress is rough: in our test on one face of a metal, it went from 0.8 to 1.9 N/m with the mesh and the thickness.", "The moments are sizes, for each element's outermost atoms, however deep those lie. Each is within a sphere whose radius is about 0.4 of its atom's shortest bond, so a change in that bond at the face changes the value by that alone.", "The cut leaves half of one plane on each side, and a face that ends in a whole plane can have very different values.", "The cut breaks 16.2 Cu–Sb (2.74 Å), 16.2 Fe–Cu (2.62 Å), 8.1 Fe–Fe (2.74 Å) and 8.1 Fe–Sb (2.74 Å) bonds per nm², for the two new faces together.", "The slab is bare and stoichiometric. A learned potential (PET-OMat) chose its cut and starting positions, from which r²SCAN relaxed it. A reconstruction may have been missed, and no other thickness was tried.", "The values leave out spin–orbit coupling.", "The remaining notes are on the crystal's structure and ground state.", "r²SCAN puts the magnetic metals Cr, Fe and Co too low in energy beside many of their compounds, so one that has been made can seem unstable, most of all where that element is among its competing phases.", "In square sheets of Fe in tetrahedra, r²SCAN gives moments that are too large, and often a gap. Real crystals with such sheets are mostly metals, with smaller moments or, as in FeSe and LiFeAs, no magnetic order.", "r²SCAN can give a metal moments that are too large, or that the real one lacks, and can choose the wrong order."], "caution": "Some of these results are doubtful; see the notes after them.", "structure": {"origin_choice": 2, "cell": {"a": 3.874, "c": 6.372}, "sites": [["Fe", "2a", 0.75, 0.25, 0], ["Cu", "2c", 0.25, 0.25, 0.2771], ["Sb", "2c", 0.25, 0.25, 0.6965]], "relaxed_in": "r²SCAN", "starting_structure": "a calculated one from the Materials Cloud three-dimensional crystals database, as copied in the data set Massive Atomic Diversity", "slab": {"atoms": 36, "thickness_A": 11.6, "surface_cell": {"a": 3.87, "b": 12.74, "gamma": 90.0}}}, "values": {"surface_energy_J_per_m2": 0.99, "work_function_eV": 4.42, "tensile_surface_stress_averaged_over_directions_N_per_m": -0.1, "outer_atoms_move_out_from_slab_middle_A": {"Fe": -0.4, "Cu": -1.68, "Sb": 0.09}, "moment_within_spheres_of_topmost_atoms_μB": {"Fe": 2.93}, "their_moment_within_spheres_in_the_crystal_μB": {"Fe": 2.81}}, "ground_state": {"method": "r²SCAN", "program": "dft", "energy_above_hull_meV_per_atom": 45, "magnetic_order": "ferromagnetic"}, "notes_on_the_results": {"notes": ["Relaxing forms new Cu–Cu bonds of 2.51 Å.", "It moves Cu atoms by up to 1.9 Å, so the values are of a face that has rearranged, and may no longer end as it was cut.", "Another cut of this face gives 1.12 J/m²."]}, "run_times": {"this_property": ["The learned potential PET-OMat, first guess at the structure, which DFT may not use (6 atoms): 9 s on 4 vCPUs (AMD EPYC).", "The learned potential PET-OMat, screening and relaxations of candidate slabs, 3 runs (at most 96 atoms): from 29 s (1 face) to 83 s (12 faces) on 16 vCPUs (Intel Xeon), summing to 2.4 min.", "r²SCAN relaxation in a fixed cell, 5 runs (spin-polarised, cell with vacuum): from 17 s (12 atoms, 100 k-points, 4 steps) to 3.5 min (36 atoms, 30 k-points, 5 steps) on 16 vCPUs (AMD EPYC), summing to 7.1 min.", "r²SCAN single point, 9 runs (spin-polarised): from 16 s (6 atoms, 2,156 k-points) to 5.9 min (36 atoms, 70 k-points, cell with vacuum) on 16 vCPUs, summing to 13 min.", "Together these used 5.9 vCPU-hours.", "These runs were for 5 cuts of its faces together."]}}